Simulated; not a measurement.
{"formula": "La6MgIn5", "space_group": "Cmmm", "property": "Bader charges", "method": {"name": "r²SCAN, with Bader's analysis of the density", "program": "our DFT code", "known_error": "In our tests on over 100 crystals, our DFT code's and VASP's mean charges of an element differed by 0.01 e in the median, and by about 0.3 e at most, in perchlorates, where our DFT code's match a calculation with all the electrons."}, "notes": ["Sites are numbered by element in the order of the structure's list, and are given only where an element's atoms differ by 0.05 e or more.", "A Bader charge is not an oxidation state: in a salt it's usually smaller, and in an alloy it also counts how the atoms share the space.", "Our own script averages the atoms' charges, and gives any maximum of the density on a bond between two like atoms of a non-metal or metalloid to those atoms.", "Electrons between the atoms, as in an electride, count as an atom's unless the density has a maximum there."], "structure": {"cell": {"a": 5.602, "b": 16.877, "c": 7.902}, "sites": [["La", "4k", 0, 0, 0.2546], ["La", "8n", 0, 0.3307, 0.2488], ["Mg", "2b", 0.5, 0, 0], ["In", "2c", 0.5, 0, 0.5], ["In", "4i", 0, 0.1592, 0], ["In", "4j", 0, 0.1661, 0.5]], "relaxed_in": "r²SCAN", "starting_structure": "a calculated one from the Alexandria database"}, "values": {"mean_charges_e": {"La": 1.15, "Mg": -0.05, "In": -1.36}, "charges_of_unlike_sites_e": {"In1": -1.39, "In2": -1.5, "In3": -1.21}, "mean_basin_volumes_Å3": {"La": 27.1, "Mg": 24.0, "In": 37.3}}, "ground_state": {"method": "r²SCAN", "program": "our DFT code", "energy_above_hull_meV_per_atom": 26, "magnetic_order": "none"}, "run_times": {"this_property": ["Our DFT code, r²SCAN single point with Bader charges (12 atoms, 300 k-points): 21 s on 16 vCPUs (AMD EPYC)."]}}